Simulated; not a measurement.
{"formula": "HoICl2", "space_group": "C2/m", "property": "band gap", "method": {"name": "HSE06, without phonons or spin–orbit coupling, but for the values that name the coupling", "program": "our DFT code", "known_error": "In our tests on ten ionic halides to which it gave 4 to 6 eV, HSE06 was 1.1 to 2.6 eV narrower than the measured band gap."}, "notes": ["HSE06's band edges were sought on its k-mesh, at points where the ground state's bands lie at or near their edges, and where its own levels pointed to a narrower gap. So a place that symmetry doesn't fix is usually taken from those bands, and is only rough.", "Real 4f levels can lie within the gap, and absorb light below it.", "Coordinates of k are in the reciprocal axes of the conventional cell.", "The remaining notes are on the crystal's structure and ground state.", "Ho is calculated as trivalent, with its 4f electrons held in the core, so their moment and levels are left out. Its PAW file is pslibrary's, regenerated with an added f projector that was set by agreement with VASP.", "The ground state's values with spin–orbit coupling are our DFT code's without it, plus the changes that VASP finds in r²SCAN, since our DFT code can't add it with our PAW files that hold 4f electrons in the core."], "caution": "The crystal's structure or ground state is in some doubt; see the notes after the results.", "values": {"band_gap_eV": 4.46, "gap_type": "indirect", "valence_top_at": "Γ", "conduction_bottom_at": "zone-boundary point k = (0, 1, 0)", "least_direct_gap_eV": 4.67, "least_direct_gap_at": "near k = (0.14, 1, −0.17)", "band_gap_with_spin_orbit_eV": 4.25, "least_direct_gap_with_spin_orbit_eV": 4.47}, "structure": {"cell": {"a": 6.681, "b": 12.775, "c": 6.441, "beta": 101.29}, "sites": [["Ho", "4g", 0, 0.1687, 0], ["I", "4i", 0.2228, 0, 0.2777], ["Cl", "8j", 0.2223, 0.3112, 0.2333]], "relaxed_in": "r²SCAN+rVV10", "starting_structure": "a calculated one, made by putting other elements into a structure from the Materials Project or the Crystallography Open Database and relaxing it with the learned potential PET-OMat"}, "ground_state": {"method": "r²SCAN+rVV10", "program": "our DFT code", "energy_above_hull_meV_per_atom": 10, "band_gap_eV": 3.81, "band_gap_with_spin_orbit_eV": 3.6, "magnetic_order_without_4f_moments": "none"}, "notes_on_the_results": {"notes": ["The gap with spin–orbit coupling is HSE06's, less the 0.21 eV that the coupling takes from the gap in VASP's r²SCAN on this structure. That is only an estimate, and may be too wide, since VASP's band edges weren't searched for. The least direct gap with it is estimated in the same way. The coupling can't be added in our DFT code, since our PAW files with 4f electrons in the core are only scalar-relativistic.", "The remaining notes are on the crystal's structure and ground state.", "The ground state's band edges weren't searched for again with spin–orbit coupling, so its gap with that may be too wide."]}, "run_times": {"this_property": ["Our DFT code, HSE06 single point with band energies (8 atoms, 3×3×3 k-mesh, bands at 7 k-points): 82 s on 16 vCPUs (AMD EPYC)."]}}